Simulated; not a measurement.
{"formula": "PtSb2", "space_group": "Pa-3", "property": "sound speeds, the Debye temperature, and rough estimates of the thermal conductivity", "method": {"name": "Christoffel's equation for sound, starting from the crystal as relaxed in optB86b-vdW", "program": "VASP 6.6.1", "run_in": "optB86b-vdW", "by_quantity": ["Debye temperature, longitudinal speed of sound, transverse speed of sound: optB86b-vdW, from the elastic constants"], "in_general": "The elastic constants, from strained cells in the ground state's own method, give the speeds and the Debye temperature. Cahill's model gives the conductivity of a glass, and Slack's formula a rough one for the crystal, with no scattering calculated and the anharmonicity guessed from Poisson's ratio. In our test on 51 measured crystals, with r²SCAN's elastic constants, Slack's was typically off by a factor of 2.6, either way. The ground state's own program gives the stresses. Our own scripts fit the elastic constants to them, and apply the published formulas."}, "structure": {"cell": {"a": 6.517}, "sites": [["Pt", "4a", 0, 0, 0], ["Sb", "8c", 0.3746, 0.3746, 0.3746]], "relaxed_in": "optB86b-vdW", "starting_structure": "a measured one from the Crystallography Open Database"}, "values": {"longitudinal_sound_speed_of_a_polycrystal_in_km/s": 4.23, "shear_sound_speed_of_a_polycrystal_in_km/s": 2.35, "Debye_mean_of_the_sound_speeds_in_km/s": 2.6, "highest_sound_speed_in_any_direction_in_km/s": 4.58, "lowest_sound_speed_in_any_direction_in_km/s": 2.09, "acoustic_impedance_of_a_polycrystal_in_MRayl": 44.5, "Debye_temperature_from_the_elastic_constants_in_K": 272, "least_lattice_thermal_conductivity_at_300_K_by_Cahill's_model_in_W/(m_K)": 0.58, "lattice_thermal_conductivity_at_300_K_by_Slack's_formula_in_W/(m_K)": null}, "notes_on_the_results": {"notes": ["Sound, from the elastic constants by VASP's optB86b-vdW: in a polycrystal 4.23 km/s lengthwise and 2.35 in shear, from a bulk modulus of 111 GPa, a shear modulus of 58.1 GPa and a density of 10.53 g/cm³. Its acoustic impedance is 44.5 MRayl.", "The three waves' speeds in km/s are 4.58, 2.09 and 2.09 along a. Over all directions they range from 2.09 to 4.58.", "Debye temperature: 272 K, from a mean speed of 2.60 km/s, which is over the single crystal's directions and weights the slowest waves most.", "Cahill's model gives 0.58 W/(m K) at 300 K for the conductivity that its lattice would have as a glass, which is roughly the least that it could have.", "In optB86b-vdW it is a metal, whose electrons carry and scatter heat, so Slack's estimate is left out."]}, "run_times": {"this_calculation": ["The learned potential PET-OMat, finite-difference Hessian to precondition DFT's relaxation, 2 runs (12 atoms): 9 to 10 s each on 4 vCPUs (AMD EPYC).", "VASP, optB86b-vdW relaxation in a fixed cell for the elastic constants, 2 runs (12 atoms, 9×9×9 k-mesh): 43 min (4 steps) and 45 min (3 steps) on 16 vCPUs.", "Together these used 24 vCPU-hours."]}}